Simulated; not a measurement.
{"formula": "Am", "space_group": "P6_3/mmc", "property": "electric field gradients and quadrupole couplings", "method": {"name": "r²SCAN", "program": "dft", "known_error": "In our tests on 74 crystals, none a known magnet or with a U, 83 quadrupole couplings lay typically 10% from the measured ones, but small ones can be far off, and in four salts with nearly degenerate d orbitals Fe's Mössbauer splittings were mostly 1.6 to 3 times too large."}, "notes": ["Nothing at Am counts as a value, since the f shell may be partly filled, and this calculation can't be relied on for which of its orbitals are filled.", "Spin–orbit coupling is left out, which can move the gradients at and beside Am. In our tests it moved some heavy elements' by next to nothing, and Bi's in Bi₂Se₃ by over half.", "The gradients are those of the magnetic state, whose order, uneven filling of the orbitals or slight distortion can give a site a gradient or an asymmetry that the structure's symmetry forbids.", "The remaining notes are on the crystal's structure and ground state.", "A partly filled 5f shell has several states in r²SCAN, and a calculation can end in one that is up to 0.1 eV per atom above the lowest, with another gap and another ranking of the magnetic orders. In our tests, r²SCAN's volumes for metals with moments on americium ran from 4 to 15% too large. In our tests against measurement, r²SCAN bound trivalent americium too weakly, by about 0.8 eV for each Am atom, and tetravalent by 0.4. So it can make americium divalent where it really isn't.", "The ground state's moments on americium are the spins alone, without the orbital moments that spin–orbit coupling brings. In trivalent americium, the usual kind, the orbital moment cancels the spin, so americium may really have no moment.", "DFT can miss strong correlation in the 5f bands of americium, so the real states at the Fermi level may be quite different.", "r²SCAN can give a metal moments that are too large, or that the real one lacks, and can choose the wrong order."], "caution": "The crystal's structure or ground state is in some doubt; see the notes after the results.", "values": {"sites": null}, "structure": {"cell": {"a": 3.639, "c": 11.775}, "sites": [["Am", "2a", 0, 0, 0], ["Am", "2c", "1/3", "2/3", 0.25]], "relaxed_in": "r²SCAN", "starting_structure": "a measured one from the Crystallography Open Database"}, "ground_state": {"method": "r²SCAN", "program": "dft", "energy_above_hull_meV_per_atom": 0, "magnetic_order": "antiferromagnetic"}, "notes_on_the_results": {"notes": ["The gradients are for atoms at rest. Vzz is the tensor's principal value of largest size, in 10²¹ V/m², and η its asymmetry. A site's number counts its element's sites in the structure's order.", "At Am1, Vzz = +1.47 along c and η = 0.", "At Am2, Vzz = +4.04 along c and η = 0.", "The remaining notes are on the crystal's structure and ground state.", "Its volume ends 15% larger than in the measured structure from which it began, which is beyond the usual error.", "A non-collinear magnetic order, of which none was calculated, is likely to be lower.", "In its magnetic order, a distortion shifts atoms by up to 0.03 Å, which is averaged out in the structure that is given.", "Spin–orbit coupling takes the ground state's density of states at the Fermi level from 1.02 to 1.58 per eV per atom. So large a change may come from a sharp peak, and is then unreliable."]}, "run_times": {"this_property": ["r²SCAN single point with electric field gradients, 2 runs (4 atoms, spin-polarised, 800 eV cutoff): 2.6 min (3,388 k-points) and 11 min (9,610 k-points) on 16 vCPUs (AMD EPYC)."]}}